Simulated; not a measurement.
{"formula": "V2Ir9Pt", "space_group": "P4/mmm", "property": "electric field gradients and quadrupole couplings", "method": {"name": "r²SCAN", "program": "dft", "known_error": "These runs use's own PAW data, which differ from the ground state's."}, "notes": ["The gradients are for atoms at rest. Vzz is the tensor's principal value of largest size. A coupling is the size of eQVzz/h, for the isotope's tabulated quadrupole moment Q (Stone, IAEA, INDC(NDS)-0833, 2021). A site's number counts its element's sites in the structure's order.", "Spin–orbit coupling is left out, which can move the gradients at and beside Ir and Pt. In our tests it moved some heavy elements' by next to nothing, and Bi's in Bi₂Se₃ by over half.", "We haven't compared a gradient at Pt with measurement, so the known error doesn't cover it."], "caution": "Some of these results are doubtful; see the notes after them.", "values": {"sites": {"V": {"Vzz_1e21_V_per_m2": -0.13, "asymmetry": 0.0, "isotope": "51V", "quadrupole_coupling_size_MHz": 0.167, "highest_NQR_line_MHz": 0.036}, "Ir1": {"Vzz_1e21_V_per_m2": 4.02, "asymmetry": 0.0, "Vzz_axis": "along c", "isotope": "191Ir", "quadrupole_coupling_size_MHz": 79.3, "highest_NQR_line_MHz": 39.7}, "Ir2": {"Vzz_1e21_V_per_m2": -5.4, "asymmetry": 0.16, "Vzz_axis": "at right angles to c", "isotope": "191Ir", "quadrupole_coupling_size_MHz": 107, "highest_NQR_line_MHz": 53.5}, "Ir3": {"Vzz_1e21_V_per_m2": -6.7, "asymmetry": 0.0, "Vzz_axis": "along c", "isotope": "191Ir", "quadrupole_coupling_size_MHz": 132, "highest_NQR_line_MHz": 66.1}, "Ir4": {"Vzz_1e21_V_per_m2": -2.36, "asymmetry": 0.05, "Vzz_axis": "at right angles to c", "isotope": "191Ir", "quadrupole_coupling_size_MHz": 46.5, "highest_NQR_line_MHz": 23.3}, "Pt": {"Vzz_1e21_V_per_m2": 5.63, "asymmetry": 0.0}}}, "structure": {"cell": {"a": 3.827, "c": 11.502}, "sites": [["V", "2g", 0, 0, 0.3311], ["Ir", "1c", 0.5, 0.5, 0], ["Ir", "2e", 0, 0.5, 0.5], ["Ir", "2h", 0.5, 0.5, 0.336], ["Ir", "4i", 0, 0.5, 0.1741], ["Pt", "1a", 0, 0, 0]], "relaxed_in": "r²SCAN", "starting_structure": "a calculated one from the Alexandria database"}, "ground_state": {"method": "r²SCAN", "program": "dft", "energy_above_hull_meV_per_atom": 34, "magnetic_order": "none"}, "notes_on_the_results": {"notes": ["At Ir2, a coarser mesh of k-points changes the gradient by 7%.", "At Ir4, a coarser mesh of k-points changes the gradient by 6%.", "By Löwdin's projections in the DFT code, Ir1's d orbitals hold 7.94 electrons, and dxy + dx²−y² − (dxz + dyz)/2 − dz² is +0.01, with z along the axis of Vzz; Ir2's d orbitals hold 7.90 electrons, and dxy + dx²−y² − (dxz + dyz)/2 − dz² is +0.07, with z along the axis of Vzz; Ir3's d orbitals hold 7.87 electrons, and dxy + dx²−y² − (dxz + dyz)/2 − dz² is +0.03, with z along the axis of Vzz. These counts move charge from anions to cations, so they compare only between sites with like neighbours, and to about 0.03 electron. A positive imbalance makes Vzz more positive, but uneven p orbitals, which aren't counted, often outweigh it.", "The gradient at Pt is what is left of large parts that cancel.", "The gradient at Ir1, Ir2, Ir3 and Ir4 is less sure than the known error says.", "At V and Pt, a coarser mesh of k-points may change the gradient by up to a quarter, or by 0.04 × 10²¹ V/m² where it is small."]}, "run_times": {"this_property": ["r²SCAN single point with electric field gradients (12 atoms, 1,152 k-points): 87 s on 4 vCPUs (Intel Xeon).", "r²SCAN single point with electric field gradients on a coarser k-mesh as a check (12 atoms, 486 k-points): 23 s on 4 vCPUs (Intel Xeon).", "r²SCAN single point (12 atoms, 486 k-points): 32 s on 4 vCPUs (Intel Xeon).", "Together these used 9.5 vCPU-minutes."]}}